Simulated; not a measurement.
{"material": "amorphous SiO₂/largely crystalline HfO₂ with an oxide layer of 50% Ce and 50% Ge", "family": "dipole layers between amorphous silica and largely crystalline hafnia", "design": {"dopant": "Ge", "codopant": "Ce", "share": 50}, "added_cations_1e14_per_cm2": {"Ce": 3.63, "Ge": 3.63}, "method": "Learned potentials made this structure. NEP89 quenched the two films, and PET-MAD relaxed them, and then, with every mass set to 25 u, melted the middle of the stack at 5000 K, held it at 3200 K for 4.5 ps, cooled it to 1400 K in 9 ps and then to 100 K, and relaxed it. r²SCAN at 500 eV (PAW, Γ point, dipole correction) then relaxed it for up to 12 steps, towards 0.12 eV/Å. Atoms tagged 0 stayed where the potentials put them, and those tagged 2 moved as one body. The undoped stacks' and crystalline oxides' values were calculated beforehand in the DFT code, with the same PAW files. A threshold shift is the vacuum step of a blank, which is the same stack with a layer of HfO₂, less this stack's.", "check_against_measurements": "This method missed its check: for six elements, differences between mean shifts were 0.32 V off, where 0.25 was allowed and predicting no change gives 0.44. That supports a large change's direction, and not its size. The other quantities are unchecked. No measured shift was compared for Ce. No measured shift was compared for Ge.", "limits": "There is no silicon channel, gate metal or fixed charge, and the layer was put at the interface by hand. The potentials have no explicit long-range electrostatics. PET-MAD's energies favour large dipoles more than r²SCAN's do, so it probably exaggerates differences between layers. The slab's free faces can set its gap. The melt's height is fixed by an assumed volume for each oxide, which the added thickness mostly repeats.", "note": "This is one small glass. Its step scatters from glass to glass by 0.6 to 1.2 V, depending on the layer, so only the mean of many is a prediction. A state's shares are as the DFT code divides it among the atoms, and another division would give other shares.", "zero_of_the_shifts": "The blank only adds HfO₂ to HfO₂, which should shift nothing, yet its vacuum step lies 0.26 ± 0.05 V from that of the stack with no layer, for an unknown cause. So the zero of these shifts is unsure by about that much, and those from the blank were mostly more negative than the measured ones.", "threshold_shift_of_all_cells_V": {"mean": -0.392, "standard_error": 0.061, "cells": 122, "mean_from_the_stack_with_no_layer": -0.126}, "r2SCAN": {"vacuum_step_hafnia_less_silica_eV": -1.644, "slab_gap_eV": 1.915, "highest_filled_state_shares": {"O": 0.95, "Si": 0.0, "Hf": 0.04, "Ce": 0.0, "Ge": 0.0}, "lowest_empty_state_shares": {"O": 0.04, "Si": 0.0, "Hf": 0.0, "Ce": 0.96, "Ge": 0.0}, "threshold_shift_V": 0.085, "largest_force_left_eV_per_angstrom": 0.096, "dopants": {"Ce": {"effective_coordination_number": 4.38, "oxygen_bond_angstrom": 2.177, "share_of_its_oxygens_on_Si": 0.4, "share_of_its_oxygens_on_Hf": 0.47}, "Ge": {"effective_coordination_number": 4.9, "oxygen_bond_angstrom": 1.833, "share_of_its_oxygens_on_Si": 0.17, "share_of_its_oxygens_on_Hf": 0.83}}, "Si_O_Si_bridges": 43, "oxygens_on_one_Si": 10, "O_O_bonds": 0}, "structure_from_the_learned_potentials": {"cell_angstrom": [10.5, 10.5, 29.0], "elements": "O O Si O O O O Si Si O O Si O O O Si O O Si Si Si O O Si O O O Si O O Si Si O O O O O Si Si O O O Si Si O O Si O O Si O O O O O O O O O Si O Si Si O O O O Si Si O O Si O Hf O Hf O Hf Hf O O Hf Hf O O O O Hf O O O O O O O Hf O Hf O Hf O Hf O O Hf O O Hf O O O Hf O Hf O O O O O Hf O O O Hf O O O O Hf Hf O Hf Hf Hf O O O Hf O O O O O Hf Ce O Ce Ce Ge O Ge O O O Ce O O O O O O Ge O Ge O O O O", "tags": "011101000101001110010010000011001100010010101110111010100001101011110111112211121121222211222112111112122111222222221111121112121221121222211222111111111111111111111111", "positions_angstrom": [[2.293, 9.936, 7.109], [7.887, 0.756, 9.907], [5.39, 9.019, 11.135], [2.857, 5.278, 10.832], [10.026, 10.475, 7.314], [9.53, 7.597, 14.642], [7.614, 9.796, 6.005], [3.198, 8.731, 6.515], [0.568, 2.601, 8.582], [3.19, 3.585, 12.89], [9.346, 1.275, 5.217], [2.852, 2.298, 11.933], [1.461, 1.271, 8.59], [9.196, 4.045, 5.349], [7.062, 5.837, 10.445], [6.938, 7.016, 9.372], [9.804, 8.533, 11.578], [6.15, 9.936, 8.161], [1.002, 10.329, 8.008], [7.628, 4.716, 11.404], [3.392, 6.002, 7.391], [3.493, 7.612, 7.667], [6.794, 4.858, 12.819], [0.441, 7.893, 5.714], [5.853, 1.203, 6.199], [0.282, 7.858, 7.356], [1.754, 5.787, 7.457], [6.083, 5.442, 6.656], [8.376, 7.882, 9.332], [3.53, 0.952, 12.473], [0.398, 6.431, 8.166], [9.341, 2.633, 6.138], [9.174, 4.995, 11.723], [3.392, 2.776, 10.443], [2.081, 8.043, 5.442], [0.166, 2.857, 7.04], [4.703, 9.292, 6.033], [2.956, 4.153, 9.648], [6.062, 10.117, 6.544], [10.09, 9.16, 5.133], [4.37, 5.888, 12.901], [6.029, 2.026, 8.66], [2.988, 5.166, 12.453], [9.2, 10.286, 5.909], [0.432, 9.44, 9.341], [1.458, 3.832, 9.124], [10.431, 2.116, 12.984], [9.614, 5.577, 7.571], [3.888, 8.925, 11.754], [5.727, 5.634, 13.73], [9.756, 2.542, 9.504], [6.267, 6.156, 8.099], [5.475, 0.039, 10.534], [4.55, 5.86, 6.19], [1.249, 2.043, 12.019], [10.116, 6.56, 5.202], [7.469, 5.895, 5.883], [5.995, 3.833, 6.66], [8.076, 2.392, 7.118], [6.38, 0.572, 9.324], [10.196, 0.954, 14.098], [9.087, 5.544, 5.994], [8.594, 2.09, 10.509], [3.85, 4.76, 8.36], [6.432, 8.803, 12.357], [0.292, 5.717, 15.863], [5.748, 7.966, 9.962], [3.356, 9.897, 12.96], [6.465, 2.39, 7.142], [7.472, 3.252, 10.735], [0.257, 6.839, 9.703], [9.925, 8.27, 9.986], [8.642, 5.25, 18.139], [8.115, 3.412, 19.137], [4.84, 0.515, 21.857], [8.332, 1.777, 23.436], [6.699, 7.214, 19.761], [1.489, 5.994, 19.701], [4.979, 6.069, 19.654], [6.578, 2.928, 23.865], [7.65, 9.972, 14.409], [6.742, 8.77, 18.298], [10.078, 4.362, 22.334], [7.428, 2.921, 17.312], [4.839, 5.764, 21.852], [10.085, 0.486, 23.81], [1.328, 0.52, 21.853], [4.834, 7.024, 23.434], [2.897, 1.754, 19.95], [1.821, 5.002, 18.003], [10.088, 8.177, 23.863], [8.335, 8.493, 22.05], [4.837, 8.491, 22.045], [1.09, 2.356, 18.253], [4.833, 7.724, 18.178], [4.833, 1.777, 23.436], [6.786, 4.631, 20.146], [5.271, 6.702, 16.385], [3.137, 4.554, 20.163], [8.552, 6.312, 19.858], [9.866, 4.598, 20.214], [1.33, 1.777, 23.435], [4.778, 2.536, 18.455], [1.329, 3.244, 22.044], [1.331, 7.028, 23.43], [5.199, 10.302, 18.156], [9.808, 9.868, 16.114], [2.818, 3.273, 18.501], [6.588, 0.486, 23.808], [4.832, 3.238, 22.042], [3.081, 5.735, 23.796], [10.085, 9.614, 22.337], [8.328, 5.77, 21.853], [3.08, 4.358, 22.331], [8.329, 3.243, 22.046], [1.323, 5.768, 21.85], [9.397, 1.84, 19.652], [7.139, 7.224, 16.952], [3.176, 7.068, 19.868], [2.996, 8.773, 18.489], [6.724, 9.809, 20.224], [3.082, 8.175, 23.862], [3.433, 9.774, 20.139], [4.842, 0.953, 19.779], [3.338, 6.848, 15.989], [6.583, 5.735, 23.809], [8.321, 5.304, 15.11], [6.582, 8.176, 23.867], [5.485, 3.246, 16.708], [6.588, 9.61, 22.339], [8.34, 0.519, 21.855], [0.922, 1.122, 19.729], [8.964, 6.469, 16.49], [6.581, 4.362, 22.336], [3.098, 9.87, 16.752], [10.08, 2.928, 23.863], [3.082, 0.485, 23.804], [8.334, 7.024, 23.438], [3.081, 2.926, 23.861], [5.837, 9.037, 16.078], [1.25, 7.59, 18.284], [1.334, 8.494, 22.04], [10.078, 5.736, 23.806], [3.085, 9.61, 22.336], [10.196, 9.287, 13.632], [5.159, 5.167, 17.816], [8.559, 0.748, 16.017], [2.233, 5.122, 15.719], [10.429, 8.632, 19.024], [10.439, 3.467, 13.852], [6.209, 9.0, 14.113], [5.423, 4.873, 15.174], [10.329, 7.26, 20.264], [1.876, 9.508, 13.42], [9.884, 5.527, 13.63], [1.139, 9.956, 18.666], [9.196, 1.809, 11.972], [6.845, 1.84, 19.915], [9.76, 9.914, 20.204], [6.062, 7.137, 14.384], [7.975, 10.472, 18.122], [8.125, 0.521, 19.912], [5.434, 1.398, 15.867], [4.678, 10.386, 16.32], [8.927, 7.979, 18.337], [3.373, 3.396, 16.495], [1.76, 5.718, 13.345], [4.518, 9.755, 14.174]]}, "structure_after_r2SCAN": {"cell_angstrom": [10.5, 10.5, 29.0], "elements": "O O Si O O O O Si Si O O Si O O O Si O O Si Si Si O O Si O O O Si O O Si Si O O O O O Si Si O O O Si Si O O Si O O Si O O O O O O O O O Si O Si Si O O O O Si Si O O Si O Hf O Hf O Hf Hf O O Hf Hf O O O O Hf O O O O O O O Hf O Hf O Hf O Hf O O Hf O O Hf O O O Hf O Hf O O O O O Hf O O O Hf O O O O Hf Hf O Hf Hf Hf O O O Hf O O O O O Hf Ce O Ce Ce Ge O Ge O O O Ce O O O O O O Ge O Ge O O O O", "tags": "011101000101001110010010000011001100010010101110111010100001101011110111112211121121222211222112111112122111222222221111121112121221121222211222111111111111111111111111", "positions_angstrom": [[2.293, 9.936, 7.109], [7.936, 0.706, 9.855], [5.568, 8.986, 11.113], [2.985, 5.23, 10.814], [10.026, 10.475, 7.314], [10.107, 7.433, 14.612], [7.614, 9.796, 6.005], [3.198, 8.731, 6.515], [0.568, 2.601, 8.582], [3.321, 3.505, 12.824], [9.346, 1.275, 5.217], [3.05, 2.21, 11.856], [1.461, 1.271, 8.59], [9.196, 4.045, 5.349], [7.206, 5.751, 10.362], [7.022, 6.975, 9.352], [9.992, 8.441, 11.618], [6.15, 9.936, 8.161], [1.002, 10.329, 8.008], [7.86, 4.657, 11.299], [3.392, 6.002, 7.391], [3.493, 7.612, 7.667], [7.142, 4.826, 12.76], [0.441, 7.893, 5.714], [5.853, 1.203, 6.199], [0.282, 7.858, 7.356], [1.754, 5.787, 7.457], [6.083, 5.442, 6.656], [8.448, 7.871, 9.355], [3.815, 0.94, 12.461], [0.398, 6.431, 8.166], [9.341, 2.633, 6.138], [9.417, 4.918, 11.524], [3.533, 2.729, 10.367], [2.081, 8.043, 5.442], [0.166, 2.857, 7.04], [4.703, 9.292, 6.033], [3.01, 4.105, 9.628], [6.062, 10.117, 6.544], [10.09, 9.16, 5.133], [4.672, 5.732, 12.827], [6.029, 2.026, 8.66], [3.237, 5.095, 12.406], [9.2, 10.286, 5.909], [0.464, 9.438, 9.348], [1.494, 3.798, 9.157], [10.661, 2.017, 12.818], [9.614, 5.577, 7.571], [4.134, 8.855, 11.862], [6.056, 5.588, 13.628], [9.748, 2.567, 9.465], [6.267, 6.156, 8.099], [5.547, 0.01, 10.531], [4.55, 5.86, 6.19], [1.469, 1.827, 11.863], [10.116, 6.56, 5.202], [7.469, 5.895, 5.883], [5.995, 3.833, 6.66], [8.076, 2.392, 7.118], [6.41, 0.571, 9.306], [10.476, 0.952, 14.028], [9.087, 5.544, 5.994], [8.66, 2.007, 10.489], [3.85, 4.76, 8.36], [6.732, 8.794, 12.22], [0.733, 5.367, 15.769], [5.832, 7.907, 9.95], [3.71, 9.91, 13.035], [6.465, 2.39, 7.142], [7.555, 3.16, 10.773], [0.323, 6.824, 9.703], [9.998, 8.249, 10.01], [9.241, 5.138, 18.022], [8.779, 3.309, 19.01], [5.513, 0.405, 21.71], [9.005, 1.667, 23.289], [7.333, 7.112, 19.648], [2.092, 5.875, 19.574], [5.598, 5.996, 19.534], [7.251, 2.818, 23.718], [8.146, 9.852, 14.203], [7.384, 8.668, 18.193], [10.751, 4.253, 22.187], [8.055, 2.816, 17.174], [5.512, 5.655, 21.705], [10.758, 0.377, 23.664], [2.002, 0.411, 21.706], [5.507, 6.915, 23.286], [3.555, 1.653, 19.824], [2.39, 4.855, 17.897], [10.761, 8.068, 23.716], [9.008, 8.383, 21.903], [5.51, 8.382, 21.898], [1.767, 2.19, 18.084], [5.484, 7.687, 18.093], [5.506, 1.667, 23.289], [7.465, 4.526, 20.017], [5.818, 6.661, 16.287], [3.793, 4.46, 20.022], [9.169, 6.207, 19.728], [10.54, 4.496, 20.063], [2.003, 1.668, 23.288], [5.429, 2.456, 18.322], [2.002, 3.135, 21.897], [2.004, 6.918, 23.283], [5.932, 10.272, 17.998], [10.205, 9.788, 15.924], [3.457, 3.163, 18.373], [7.262, 0.377, 23.661], [5.505, 3.129, 21.894], [3.754, 5.625, 23.649], [10.758, 9.505, 22.19], [9.001, 5.661, 21.706], [3.754, 4.248, 22.184], [9.002, 3.134, 21.899], [1.997, 5.658, 21.703], [10.073, 1.733, 19.511], [7.704, 7.128, 16.821], [3.78, 6.963, 19.704], [3.58, 8.63, 18.314], [7.4, 9.703, 20.091], [3.755, 8.065, 23.715], [4.079, 9.658, 19.948], [5.489, 0.858, 19.634], [3.854, 6.826, 16.08], [7.256, 5.626, 23.662], [8.741, 5.222, 14.978], [7.255, 8.067, 23.72], [6.081, 3.212, 16.592], [7.261, 9.501, 22.192], [9.013, 0.41, 21.708], [1.589, 0.98, 19.565], [9.5, 6.33, 16.343], [7.254, 4.252, 22.189], [3.732, 9.888, 16.703], [10.753, 2.819, 23.716], [3.755, 0.376, 23.657], [9.007, 6.915, 23.29], [3.754, 2.817, 23.714], [6.413, 8.97, 15.921], [1.826, 7.44, 18.128], [2.007, 8.385, 21.892], [10.752, 5.627, 23.659], [3.758, 9.501, 22.19], [10.584, 9.251, 13.637], [5.787, 5.101, 17.712], [8.923, 0.704, 15.906], [2.725, 5.087, 15.665], [11.042, 8.509, 18.887], [10.752, 3.427, 13.556], [6.644, 8.962, 13.976], [5.847, 4.848, 15.082], [10.953, 7.16, 20.148], [2.263, 9.537, 13.583], [10.245, 5.462, 13.421], [1.754, 9.812, 18.493], [9.374, 1.672, 11.891], [7.505, 1.739, 19.788], [10.414, 9.802, 20.064], [6.413, 7.1, 14.225], [8.634, 10.397, 17.996], [8.788, 0.429, 19.778], [6.142, 1.342, 15.749], [5.308, 10.356, 16.213], [9.525, 7.875, 18.211], [3.993, 3.342, 16.381], [2.104, 5.741, 13.348], [4.987, 9.824, 14.14]]}, "run_times": ["melt and quench of 2 cells with the learned potential PET-MAD, 64 runs (168 atoms): 2,917 to 5,629 s each on 4 vCPUs (AMD EPYC, Intel Xeon).", "r²SCAN relaxation, 128 runs (168 atoms): 474 to 12,619 s each on 16 vCPUs (AMD EPYC, Intel Xeon).", "HSE06 single point, 4 runs (168 atoms): 518 to 1,249 s each on 16 vCPUs (AMD EPYC, Intel Xeon)."]}